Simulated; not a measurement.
{"formula": "C2H3CuN4S", "space_group": "P2_1/c", "property": "orbital make-up of the electronic states", "method": {"name": "r²SCAN+rVV10, with Löwdin's projections of the states", "program": "our DFT code", "known_error": "In our tests on 61 crystals, our DFT code and VASP agreed within 0.05 eV on a centre and 1 point on a share nine times in ten, but another choice of orbitals often changes a share by 10 to 60% of itself, and typically moves a centre by 0.1 eV, or by 0.3 for an early metal's d and 0.7 for a metal's p."}, "notes": ["Our DFT code projects the states on free atoms' orbitals, made orthogonal by Löwdin's method, and our own script averages over energy, so counts and shares are approximate.", "A shell's centre is the mean energy of the middle 80% of its filled states, over all its element's atoms, and its marks are the means around their 10% and 90% points. Its count includes its share of the bonds, so a formally empty shell has one too.", "Energies are from the valence-band top, and states are counted down to −12 eV. A shell may have gaps between its marks, so its centre is a mean and needn't be a level. Weight in a distant band can pull a mark far out, and the centre too.", "The shares of the highest filled and the lowest empty state are means over any states that are degenerate with them. Those within 0.3 eV can differ, since a flatter band nearby can outweigh that state.", "The rest of the states lies in shells that aren't named, such as most elements' outer s, or in no orbital, as between the atoms. Most metals' empty p shells aren't projected on, so their neighbours' counts and shares take in part of that weight.", "The remaining notes are on the crystal's structure and ground state.", "Another structure of this formula may hold other molecules, as an isomer does, and then isn't a form of the same compound.", "r²SCAN+rVV10 puts Cu's and Ag's filled d levels too high, so such a compound's gap is typically 0.6 to 1.1 eV too narrow, and can close."], "caution": "Some of these results are doubtful; see the notes after them.", "structure": {"cell": {"a": 7.529, "b": 6.457, "c": 10.766, "beta": 117.52}, "sites": [["Cu", "4e", 0.0085, 0.0929, 0.1583], ["C", "4e", 0.2134, 0.0156, 0.4648], ["C", "4e", 0.4313, 0.6934, 0.6193], ["N", "4e", 0.0738, 0.1892, 0.9168], ["N", "4e", 0.1214, 0.1497, 0.359], ["N", "4e", 0.1345, 0.2299, 0.0509], ["N", "4e", 0.223, 0.0847, 0.5841], ["H", "4e", 0.33, 0.6835, 0.6656], ["H", "4e", 0.447, 0.1991, 0.3228], ["H", "4e", 0.4925, 0.5408, 0.6186], ["S", "4e", 0.2963, 0.7244, 0.9389]], "relaxed_in": "r²SCAN+rVV10", "starting_structure": "a measured one from the Crystallography Open Database"}, "values": {"filled_shells": {"Cu 3d": {"electrons_per_atom": 9.7, "centre_eV": -1.16, "lower_mark_eV": -3.6, "upper_mark_eV": -0.4}, "C 2p": {"electrons_per_atom": 2.5, "centre_eV": -6.14, "lower_mark_eV": -8.5, "upper_mark_eV": -3.7}, "N 2p": {"electrons_per_atom": 3.1, "centre_eV": -5.56, "lower_mark_eV": -10.1, "upper_mark_eV": -2.4}, "H 1s": {"electrons_per_atom": 0.6, "centre_eV": -6.3, "lower_mark_eV": -8.7, "upper_mark_eV": -4.2}, "S 3p": {"electrons_per_atom": 3.8, "centre_eV": -4.75, "lower_mark_eV": -7.7, "upper_mark_eV": -1.4}}, "shares_within_0.3_eV_of_the_valence_band_top_percent": {"Cu 3d": 61, "S 3p": 18, "N 2p": 12, "C 2p": 2, "H 1s": 1, "the rest": 4}, "shares_within_0.3_eV_of_the_conduction_band_bottom_percent": {"N 2p": 81, "Cu 3d": 4, "C 2p": 4, "S 3p": 2, "H 1s": 1, "the rest": 8}, "shares_of_the_highest_filled_state_percent": {"Cu 3d": 54, "S 3p": 25, "N 2p": 14, "C 2p": 3, "H 1s": 1, "the rest": 3}, "shares_of_the_lowest_empty_state_percent": {"N 2p": 75, "C 2p": 7, "Cu 3d": 5, "S 3p": 1, "H 1s": 1, "the rest": 11}}, "ground_state": {"method": "r²SCAN+rVV10", "program": "our DFT code", "energy_above_hull_meV_per_atom": 314, "magnetic_order": "none"}, "notes_on_the_results": {"notes": ["What a shell has below the lowest energy that is counted, as in the 2s bands of N, O and F, is left out, so its count can be short. That limit may run through a band here, so the marks and centres of N 2p may depend on it.", "The remaining notes are on the crystal's structure and ground state.", "Its volume ends 5% smaller than in the measured structure from which it began. The calculation leaves out thermal and zero-point expansion.", "Another structure of this formula, a measured one (COD 8107007) in space group P2_1/c too but with its atoms arranged differently, lies 28 meV per atom below the crystal."]}, "run_times": {"this_property": ["Our DFT code, r²SCAN+rVV10 single point with density of states (44 atoms, 48 k-points, 432-point k-mesh for the density of states): 83 s on 16 vCPUs (AMD EPYC)."]}}